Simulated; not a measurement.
{"formula": "ThCd2Sn", "space_group": "P4/mmm", "property": "plasma frequency and Fermi velocity", "method": {"name": "r²SCAN", "program": "The DFT code and BoltzTraP2 26.3.1", "known_error": "In our tests on 28 metals, its plasma frequencies missed the measured ones by 13% in the median and were mostly too high, most of all in the magnets Fe and FeSn, at 1.7 and 2.6 times the measured."}, "notes": ["BoltzTraP2 interpolated the bands from 8265 irreducible k-points. The sums over the Fermi surface are at 300 K, without spin–orbit coupling. The plasma frequency is Drude's, unscreened. All electrons are taken to have one mean free path λ, which isn't calculated. Correlations that make electrons heavier are left out."], "structure": {"cell": {"a": 4.577, "c": 4.947}, "sites": [["Th", "1a", 0, 0, 0], ["Cd", "2e", 0, 0.5, 0.5], ["Sn", "1c", 0.5, 0.5, 0]], "relaxed_in": "r²SCAN", "starting_structure": "a calculated one from the Open Quantum Materials Database"}, "values": {"plasma_frequency_eV": 5.1, "rms_fermi_velocity_1e5_m_per_s": 7.18, "resistivity_times_mean_free_path_1e-16_ohm_m2": 14.3, "lowest_plasma_frequency_eV": 4.88, "highest_plasma_frequency_eV": 5.21, "resistivity_times_mean_free_path_along_best_axis_1e-16_ohm_m2": 13.4, "resistivity_times_mean_free_path_along_worst_axis_1e-16_ohm_m2": 16.7}, "ground_state": {"method": "r²SCAN", "program": "dft", "energy_above_hull_meV_per_atom": 22, "magnetic_order": "none"}, "notes_on_the_results": {"notes": ["The plasma frequency is 5.21 eV in the ab plane and 4.88 along c, with a root mean square of 5.10. On their own k-mesh, these sums have 0.50 states per eV and atom at the Fermi level.", "The resistivity times λ is 13.4 × 10⁻¹⁶ Ω m² in the ab plane and 16.7 along c, with a harmonic mean of 14.3."]}, "run_times": {"this_property": ["r²SCAN single point with band energies, 8 runs (4 atoms, 432 k-points): from 12 s (bands at 189 k-points) to 56 s (bands at 320 k-points) on 4 vCPUs (Intel Xeon), summing to 4.8 min.", "r²SCAN single point with band energies, 5 runs (4 atoms, 432 k-points): from 12 s to 23 s (both of those: bands at 2,755 k-points) on 16 vCPUs, summing to 87 s.", "BoltzTraP2, band interpolation and Boltzmann transport, 5 runs (4 atoms): from 6 s (4 bands, 80 irreducible k-points) to 74 s (4 bands, 3,045 irreducible k-points) on 4 vCPUs (AMD EPYC), summing to 1.8 min.", "BoltzTraP2, band interpolation and Boltzmann transport (4 atoms, 5 bands, 8,265 irreducible k-points): 6.7 min on 32 vCPUs (AMD EPYC).", "Together these used 4.4 vCPU-hours."]}}